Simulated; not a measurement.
{"step": "cyclo[CCH2CH2CHCHCH2CH2CH]* + O* → cyclo[CCCH2CH2CHCHCH2CH2]* + OH*", "face": "Ir(100)", "about": "Part of a network of reactions for the thermal atomic layer deposition of Ir on itself. The slab was cut from the crystal at rev-vdW-DF2's lattice (a = 3.859 Å), and is 7.7 Å thick, with its lowest 60% of atoms held. In rev-vdW-DF2 its surface energy is 22% above that of the lowest face that was tried, (111). In rev-vdW-DF2's tests of this slab with Cl, CO and an adatom, a finer k-mesh than the energies' moved an energy of adsorption by up to 0.009 eV (0.5%), a wider cell (where the site was the same) by 0.02 eV (0.9%), and more held layers by 0.06 eV (3.3%), where the percentages are of those energies' mean size. This face is as it was cut. A real clean Ir(100) takes on a denser, nearly hexagonal top layer, which many adsorbates undo, and which wasn't calculated.", "method": "Plane-wave PAW DFT in our DFT code. rev-vdW-DF2 made the structures and vibrations, from starts that learned potentials proposed, and r²SCAN+rVV10, optB88-vdW and RPBE are single points on those structures. optB88-vdW is close kin to rev-vdW-DF2, so their agreement shows little, and RPBE has no dispersion, so it binds large fragments too weakly. A star marks what is adsorbed. Each fragment is alone in its cell on a clean face, where a film that grows is crowded and rough. Energies are electronic, with no zero-point energy unless they say so. The slab is Ir80, with its lowest 48 atoms held, in a cell of 1.19 nm² by 25 Å, with a dipole correction. Its k-mesh is 2×2 shifted for structures and 3×3 shifted for energies, which are extrapolated from a Gaussian smearing of 0.2 eV. Each energy had a search for lower electronic states. rev-vdW-DF2's also tested for a magnet, and the other methods have spin only where it found one. Wavenumbers are with the slab held still, so by the reduced mass the stretch of a bond to one of its atoms is too low, by up to about half where that atom is much the lighter. Reactants and products are each at their lowest found, and apart, from runs that aren't among those timed here. Atoms count as bonded within 1.22 times the sum of their covalent radii plus 0.1 Å, and hollows of different stacking aren't told apart.", "search": "The learned potential PET-MAD began 18 scans and 40 guesses with the bonds half made, and refined the lowest, which it also tried at 24 other places. Another learned potential climbed from 32 copies of the lowest tops. DFT tried 2 of the lowest paths, and a lower one may exist. Moves between sites and conformers are taken to be faster than the step. One calculator jumped between all these structures, which is the likely cause of any warning on its trajectory's energy.", "known_errors": ["Against 15 barriers of small molecules on Ru, Rh, Ir and NiAl, derived from measurements (three are those of functionals that match molecular beams, one of them RPBE), the mean absolute error was 0.41 eV (46% of the mean size) in rev-vdW-DF2, 0.50 (55%) in r²SCAN+rVV10, 0.35 (39%) in optB88-vdW and 0.16 (18%) in RPBE. On average rev-vdW-DF2 put the 7 from the gas 0.56 eV (77%) too low, the 5 splittings on the surface 0.29 eV (31%) too low and the 3 recombinations 0.28 eV (22%) too high. In rev-vdW-DF2, 29 differences between them of over 0.2 eV (0.87 on average) were 58% off, and 86% had the right sign. So rev-vdW-DF2 missed our pass mark (0.2 eV and 25%, with differences under 50% off and 85% right in sign). RPBE met it. Trends between faces are barely tested. No measured case had a halogen, a precursor or a large ligand, or was on Mo or a silicide.", "A random 162 steps were searched again on PET-MAD alone, about three times as hard and from another seed. In rev-vdW-DF2 its top was over 0.1 eV lower (about 14% of a typical barrier) in 24, and that much higher in 11. Only 10 of the lower ones were converged saddles that lead to the products, and those were at most 0.5 eV lower.", "As a test of the program alone, VASP made r²SCAN+rVV10 single points on the same structures for 1099 steps of smaller fragments without spin. Its barriers differed from our DFT code's by a mean 0.004 eV (0.6% of their mean size), and by at most 0.03."], "outcome": "The top is a saddle that was converged on DFT's forces, with a negative curvature along its mode. DFT relaxations from its two sides gave the structures before and after it. Those could stop at 0.05 eV/Å, so either may be a shelf and no true minimum.", "top_above_the_reactants_eV": {"rev-vdW-DF2": 0.31, "r²SCAN+rVV10": 0.42, "optB88-vdW": 0.26, "RPBE": 0.27, "range": "0.16 eV, 51% of their mean size (0.16 eV without RPBE)"}, "reaction_energy_eV": {"rev-vdW-DF2": -0.82, "r²SCAN+rVV10": -0.89, "optB88-vdW": -0.74, "RPBE": -0.74, "range": "0.15 eV, 19% of their mean size (0.15 eV without RPBE)", "signs": "agree"}, "rates": {"about": "By transition-state theory, at kT/h over the highest in free energy of the top and the two sides, with no tunnelling, diffusion or count of equivalent paths. Where two fragments meet, a constant is per site, and is to be multiplied by both coverages. The adsorbate's atoms vibrate harmonically on a rigid slab, with imaginary modes and those under 50 cm⁻¹ raised to that, which understates the entropy of what is loosely bound.", "°C": [200, 300, 400], "forward": {"rev-vdW-DF2_zero_point_change_to_the_top_eV": -0.07, "rev-vdW-DF2_prefactor_over_the_top_at_300_°C_per_s": "7.1e+12", "log10_rate_constant_per_s": {"rev-vdW-DF2": [10.1, 10.7, 11.0], "r²SCAN+rVV10": [9.1, 9.8, 10.3], "optB88-vdW": [10.7, 11.1, 11.4], "RPBE": [10.6, 11.0, 11.4], "range": [1.6, 1.3, 1.1], "range_without_RPBE": [1.6, 1.3, 1.1]}}, "backward": {"rev-vdW-DF2_zero_point_change_to_the_top_eV": -0.07, "rev-vdW-DF2_prefactor_over_the_top_at_300_°C_per_s": "1.1e+13", "log10_rate_constant_per_s": {"rev-vdW-DF2": [1.7, 3.7, 5.1], "r²SCAN+rVV10": [-0.1, 2.2, 3.9], "optB88-vdW": [3.1, 4.9, 6.1], "RPBE": [3.0, 4.8, 6.1], "range": [3.2, 2.7, 2.2], "range_without_RPBE": [3.2, 2.7, 2.2]}}}, "in_rev-vdW-DF2": {"apart": {"cyclo[CCH2CH2CHCHCH2CH2CH]*": "C to 2 Ir (×2); C to 1 Ir (×2); H to 1 Ir", "O*": "O to 2 Ir", "cyclo[CCCH2CH2CHCHCH2CH2]*": "C to 2 Ir (×2); C to 1 Ir (×2)", "OH*": "O to 2 Ir"}, "along_the_path": {"before": {"eV_against_the_top_on_the_structures_mesh": -0.3, "parting_C2–H3_Å": 1.11, "forming_H3–O20_Å": 2.05, "bonded": "C to 1 Ir (×4); O to 2 Ir"}, "top": {"eV_against_the_top_on_the_structures_mesh": 0.0, "parting_C2–H3_Å": 1.32, "forming_H3–O20_Å": 1.32, "bonded": "C to 1 Ir (×4); O to 2 Ir"}, "after": {"eV_against_the_top_on_the_structures_mesh": -0.55, "parting_C2–H3_Å": 2.14, "forming_H3–O20_Å": 0.99, "bonded": "C to 1 Ir (×4); O to 2 Ir"}}, "at_the_top": {"bonds_to_the_slab_Å": {"C1–Ir(s)": [1.95], "C2–Ir(s)": [2.12], "C10–Ir(s)": [2.16], "C12–Ir(s)": [2.2], "O20–Ir(s)": [1.99, 2.02]}, "own_bonds_Å": {"C1–C2": 1.4, "C2–H3": 1.32, "C2–C4": 1.51, "C4–C7": 1.55, "C7–C10": 1.53, "C10–C12": 1.51, "C12–C14": 1.53, "C1–C17": 1.49, "C14–C17": 1.56}, "bader_charge_e": -0.76, "bader_charges_e": {"C1": -0.15, "C2": -0.25, "C4": 0.05, "C7": 0.04, "C10": -0.11, "C12": -0.1, "C14": 0.05, "C17": 0.04, "O20": -0.84}, "work_function_eV": {"clean": 5.81, "with_it": 4.74}, "d_band_centre_of_the_bonded_atoms_when_clean_eV": -2.02, "largest_move_of_a_slab_atom_Å": 0.12, "wavenumbers_cm-1": "1224i 104 109 144 159 192 237 254 285 311 357 380 389 438 499 543 588 601 645 685 749 799 803 836 856 907 963 979 1003 1006 1036 1049 1094 1135 1156 1178 1191 1218 1233 1245 1281 1289 1309 1315 1332 1397 1401 1413 1421 1437 2850 2873 2883 2905 2907 2924 2949 2967 2978 2983", "structure_Å": "C1 0.00 0.00 1.88; C2 1.36 0.30 1.99; H3 1.16 1.61 1.93; C4 2.15 -0.22 3.17; H5 3.09 0.34 3.27; H6 1.57 -0.03 4.08; C7 2.48 -1.73 3.07; H8 3.54 -1.85 2.80; H9 2.39 -2.16 4.09; C10 1.69 -2.66 2.14; H11 2.12 -3.67 2.29; C12 0.19 -2.79 2.16; H13 -0.05 -3.86 2.27; C14 -0.63 -2.02 3.19; H15 -0.10 -2.13 4.16; H16 -1.60 -2.52 3.30; C17 -0.90 -0.51 2.95; H18 -0.72 0.07 3.88; H19 -1.95 -0.36 2.66; O20 0.92 2.84 1.49; Ir(s) -0.53 0.17 0.00; Ir(s) 2.23 0.19 0.06; Ir(s) 2.22 -2.53 0.05; Ir(s) -0.48 -2.57 0.08; Ir(s) -0.55 2.93 0.10; Ir(s) 2.32 2.95 0.07"}}, "run_times": ["a search for a fragment's poses with the learned potential PET-MAD (99 atoms): 554 s on 16 vCPUs (Intel Xeon).", "a search for a step's saddles with the learned potential PET-MAD (100 atoms): 2,145 s on 16 vCPUs (Intel Xeon).", "rev-vdW-DF2 search for a saddle and its ends in our DFT code, with the learned potential PET-MAD choosing the steps (100 atoms): 1,392 s on 16 vCPUs (Intel Xeon).", "rev-vdW-DF2 relaxation of a slab in our DFT code (80 atoms): 58 s on 16 vCPUs (Intel Xeon).", "rev-vdW-DF2 single point on a slab in our DFT code, with a search for lower electronic states, 3 runs (80 to 100 atoms): 29 to 641 s each on 16 vCPUs (AMD EPYC).", "r²SCAN+rVV10 single point on a slab in our DFT code, with a search for lower electronic states, 2 runs (80 to 100 atoms): 193 to 213 s each on 16 vCPUs (AMD EPYC).", "optB88-vdW single point on a slab in our DFT code, with a search for lower electronic states, 2 runs (80 to 100 atoms): 49 to 151 s each on 16 vCPUs (AMD EPYC, Intel Xeon).", "RPBE single point on a slab in our DFT code, with a search for lower electronic states, 2 runs (80 to 100 atoms): 56 to 75 s each on 16 vCPUs (AMD EPYC).", "searches for saddles and their ends with a learned potential, and not DFT (100 atoms): 15 s on one shared H100.", "rev-vdW-DF2 force constants of an adsorbate by finite differences in our DFT code, 4 runs (100 atoms): 824 to 1,620 s each on 16 vCPUs (AMD EPYC, Intel Xeon)."]}